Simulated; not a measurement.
{"formula": "Sr4MnSnO8", "space_group": "P4/mmm", "property": "relaxed structure and formation energy", "method": {"name": "r²SCAN+U (U = 1.7 eV on Mn)", "program": "dft", "known_error": "On oxides and halides with a U in our tests, it missed measured formation enthalpies by 0.03 eV per atom and volumes by 1% on average. Its competing phases and elements may have used any of our builds. Put on one zero, their energies agreed within 0.13 meV per atom in nine of ten, but about one magnetic run in fifty ended in another state."}, "notes": ["A learned potential took the relaxation's first steps, and DFT finished it. No distortion of lower symmetry was looked for, except any that an order of spins or orbitals brings, so the crystal may be unstable against one.", "The values with spin–orbit coupling rest on a further run, with no atom moved and the spins started along c. All the others leave it out.", "The hull is built from a list of measured and predicted phases of these elements, in the same method. Most of those were relaxed by a learned potential and then loosely by DFT, which in a few left the potential's cell as it was.", "The energies of the metals with a U, and of O₂, F₂ and Cl₂, each have a shift that is fitted to measured formation enthalpies.", "A label such as Sr1 counts that element's sites, in the structure's order.", "The formation energy is relative to fcc Sr (ferromagnetic in r²SCAN, unlike the real metal; the moments lower that metal by about 8 meV per Sr atom), Mn's fitted energy, grey Sn and O₂'s fitted energy.", "Our list of phases has no other structure of this formula, so none was compared.", "Its gap is called direct or indirect in the zone of the magnetic cell, which is twice as large as the crystal's primitive cell and folds its bands.", "In our tests on oxides, the gap in r²SCAN with a U missed measured ones by 0.5 eV on average, and was about as often too wide as too narrow.", "r²SCAN+U can choose the wrong magnetic order, or give one to a crystal that really has none."], "structure": {"cell": {"a": 3.934, "c": 12.557}, "sites": [["Sr", "2g", 0, 0, 0.3471], ["Sr", "2h", 0.5, 0.5, 0.1386], ["Mn", "1a", 0, 0, 0], ["Sn", "1d", 0.5, 0.5, 0.5], ["O", "2e", 0, 0.5, 0.5], ["O", "2f", 0, 0.5, 0], ["O", "2g", 0, 0, 0.152], ["O", "2h", 0.5, 0.5, 0.3332]], "relaxed_in": "r²SCAN+U (U = 1.7 eV on Mn)", "before_relaxation": {"source": "a calculated one, made by putting other elements into a structure from the Materials Project or the Crystallography Open Database and relaxing it with the learned potential PET-OMat", "space_group": "P4/mmm", "cell": {"a": 4.013, "c": 12.605}, "sites": [["Sr", "2g", 0, 0, 0.347], ["Sr", "2h", 0.5, 0.5, 0.1371], ["Mn", "1a", 0, 0, 0], ["Sn", "1d", 0.5, 0.5, 0.5], ["O", "2e", 0, 0.5, 0.5], ["O", "2f", 0, 0.5, 0], ["O", "2g", 0, 0, 0.1548], ["O", "2h", 0.5, 0.5, 0.3333]]}}, "values": {"formation_energy_eV_per_atom": -2.703, "energy_above_hull_meV_per_atom": 30, "band_gap_eV": 0.82, "gap_is_direct": true, "least_direct_gap_eV": 0.82, "density_g_per_cm3": 5.57, "volume_Å3_per_atom": 13.88, "magnetic_order": "antiferromagnetic", "kind_of_order_is_decided_in_this_method": true, "net_moment_μB_per_formula_unit": 0.0, "formation_energy_with_spin_orbit_eV_per_atom": -2.701, "band_gap_with_spin_orbit_eV": 0.82, "dimensions_of_bonding": 3, "is_polar": false, "nearest_neighbours_Å": {"Mn–O": 1.91, "Sn–O": 1.97, "Sr–O": 2.44}, "neighbours": {"Sr1": "9 O (1 at 2.45, 4 at 2.75 and 4 at 2.79 Å)", "Sr2": "9 O (1 at 2.44, 4 at 2.63 and 4 at 2.79 Å)", "Mn": "6 O (2 at 1.91 and 4 at 1.97 Å) [MnO₆ octahedron]", "Sn": "6 O (4 at 1.97 and 2 at 2.09 Å) [SnO₆ octahedron]", "O1": "2 Sn at 1.97 Å (180° apart) and 4 Sr at 2.75 Å", "O2": "2 Mn at 1.97 Å (180° apart) and 4 Sr at 2.63 Å", "O3": "1 Mn at 1.91 Å and 5 Sr (1 at 2.45 and 4 at 2.79 Å)", "O4": "1 Sn at 2.09 Å and 5 Sr (1 at 2.44 and 4 at 2.79 Å)"}, "shortest_distances_of_other_pairs_Å": {"Sr–Mn": 3.28, "Sr–Sn": 3.38, "Sr–Sr": 3.48, "Mn–Mn": 3.93, "Sn–Sn": 3.93}, "lowest_mixture_of_other_formulas": [{"formula": "Sr2MnO4", "space_group": "I4/mmm", "share_of_atoms": 0.5, "formation_energy_eV_per_atom": -2.74, "structure_is_from": "the Materials Project"}, {"formula": "Sr2SnO4", "space_group": "P4_2/ncm", "share_of_atoms": 0.5, "formation_energy_eV_per_atom": -2.727, "structure_is_from": "the Materials Project"}], "energy_above_that_mixture_meV_per_atom": 30}, "notes_on_the_results": {"notes": ["Through its 9 O, Sr1 shares faces with 5 Sr and 4 Sn, edges with 4 Sr, and corners with 8 Sr and 1 Mn. Through its 9 O, Sr2 shares faces with 5 Sr and 4 Mn, edges with 4 Sr, and corners with 8 Sr and 1 Sn. Through its 6 O, Mn shares faces with 8 Sr, and corners with 2 Sr and 4 Mn (Mn–O–Mn 180°). Through its 6 O, Sn shares faces with 8 Sr, and corners with 2 Sr and 4 Sn (Sn–O–Sn 180°).", "Occupations of the d shells' natural orbitals, out of 1 for each spin, with U = 1.7 eV on Mn: Mn, majority 0.99 × 3, 0.51, 0.45 and minority 0.33, 0.27, 0.15 × 2, 0.14."]}, "run_times": {"relaxation_and_ground_state": ["r²SCAN+U single point, 10 runs (14 atoms, spin-polarised): from 12 s to 20 s (both of those: 50 k-points) on 4 vCPUs (AMD EPYC), summing to 2.7 min.", "r²SCAN+U single point, 10 runs (spin-polarised): from 9 s (28 atoms, 64 k-points, light settings) to 21 s (28 atoms, 243 k-points) on 16 vCPUs (AMD EPYC), summing to 2.2 min.", "r²SCAN+U search for the lowest filling of the orbitals (14 atoms, 16 k-points, spin-polarised, light settings): 10 s on 4 vCPUs (AMD EPYC).", "r²SCAN+U relaxation, 2 runs (spin-polarised): 18 s (28 atoms, 64 k-points, 5 steps) and 21 s (14 atoms, 196 k-points, 7 steps) on 16 vCPUs (AMD EPYC).", "r²SCAN+U single point (14 atoms, 128 k-points, light settings): 13 s on 4 vCPUs (AMD EPYC).", "r²SCAN+U single point with band energies, 3 runs (28 atoms, spin-polarised): from 13 s (49 k-points, bands at 8 k-points) to 41 s (243 k-points, bands at 59 k-points) on 16 vCPUs (AMD EPYC), summing to 79 s.", "r²SCAN+U+SOC single point with band energies (28 atoms, 49 k-points, bands at 8 k-points): 2.5 min on 16 vCPUs (AMD EPYC).", "Together these used 2.0 vCPU-hours."]}}